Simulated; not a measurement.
{"formula": "LaMg3Bi3", "space_group": "R-3", "property": "point defect", "of": {"defect": "C on Bi's site"}, "method": {"name": "HSE06 supercell at one k-point, with the atoms held where r²SCAN+rVV10 left them after a search in PBEsol, and corrected for its size", "program": "VASP 6.6.1, with our DFT code for the band gap and the permittivities, and pydefect 0.10.1 for the correction"}, "notes": ["Charges from +1 to −1 were calculated, in a supercell of 56 atoms whose images lie 12.2 Å apart. There, at one mean-value k-point, away from Γ, VASP relaxed eight defect structures with PBEsol, and then, with r²SCAN+rVV10, the best at each charge that the defect held. A relaxation stops, often at its first step in the second functional, once it is predicted to gain under 4 meV more in the first or 8 meV in the second, and that gain is counted. One that runs out of steps may have up to 50 meV left. The size correction (after Kumagai and Oba) uses a static permittivity of 18 to 24 by axis.", "Only the nearest neighbours are listed, so longer bonds may be left out.", "A shallow level's depth isn't the hybrid's own, since the model takes its mass and permittivity from the study in r²SCAN.", "The remaining notes are on the crystal's structure and ground state.", "Without spin–orbit coupling, the gap in r²SCAN+rVV10 of a compound of Pb, Bi or Po can be far wider than the real one, as it is in PbTe and Bi₂Te₃.", "With spin–orbit coupling a gap in r²SCAN+rVV10 is usually too narrow, so it needn't be nearer the real one than the gap without."], "caution": "Some of these results are doubtful; see the notes after them.", "values": {"host_band_gap_eV": 1.04, "stable_charges": [0, -1], "transition_levels": [{"charges": "0/-1", "above_valence_band_eV": 0.01, "below_conduction_band_eV": 1.03, "kind": "shallow acceptor"}]}, "structure": {"cell": {"a": 8.25, "c": 22.95}, "sites": [["La", "6c", 0, 0, 0.1663], ["Mg", "18f", 0.0022, 0.3343, 0.6235], ["Bi", "18f", 0.0014, 0.3319, 0.42]], "relaxed_in": "r²SCAN+rVV10", "starting_structure": "a guess, made by putting other elements into another crystal's structure, and relaxing or resizing it with learned potentials"}, "ground_state": {"method": "r²SCAN+rVV10", "program": "our DFT code", "energy_above_hull_meV_per_atom": 0, "magnetic_order": "none"}, "notes_on_the_results": {"notes": ["VASP then ran HSE06 on two of the defect's structures and on the perfect cell, with the atoms held. Those are the states that were stable in r²SCAN or might become so, and the hybrid hasn't tested any other charge. The valence-band top is the perfect cell's highest level, moved by r²SCAN's step from its k-point to the true top, and the gap of 1.0 eV is HSE06's by our DFT code. These values leave out spin–orbit coupling, which narrows the ground state's gap by 0.48 eV.", "As the Fermi level rises through the gap, the defect's charge goes from 0 to −1. (0/−1) is shallow: no deeper state of its hole was found, and a hydrogen-like model with a calculated band mass of 0.35 free-electron masses binds it by roughly 0.012 eV. No positive state was found to be stable in the gap.", "Counting from the valence-band top, the study from r²SCAN+rVV10's energies, in the same gap, has (0/−1) shallow, about 0.012 eV from the valence-band top by a hydrogen-like model.", "At a charge of −1, it has 4 Mg at 2.32 to 2.53 Å and 2 La at 2.68 to 2.82 Å, where Bi had 4 Mg at 2.91 to 2.98 Å and 2 La at 3.31 Å, and lies 0.4 Å off the site, and 2 Mg atoms have moved 0.6 to 0.7 Å towards the defect's site.", "In HSE06 some of the charge is in a band at a charge of 0, so that state is left out.", "Much of the conduction-band bottom lies on La, whose 4f levels r²SCAN+rVV10 misplaces, so the defect's levels are less sure than usual.", "These further numbers aren't settled. A state at a charge of 0 isn't counted, since some of the charge is in a band. If it is counted, then by HSE06's own states, at 0 and −1, (0/−1) lies 0.00 eV above the valence-band top. The energy of so spread a hole depends on the cell. At its one k-point, the perfect crystal's highest filled level lies 0.16 eV below the valence-band top, and the hole gains up to 0.07 eV by exchange with itself."], "on_the_method": {"known_error": "Only two deep acceptors' levels were checked, which were 0.06 and 0.13 eV deeper than measured."}}, "run_times": {"this_property": ["Our DFT code, r²SCAN single point, 2 runs (14 atoms): 7 s (25 k-points) and 18 s (98 k-points) on 4 vCPUs (AMD EPYC).", "Our DFT code, r²SCAN single point with band energies, 2 runs (14 atoms, 25 k-points): 8 s (bands at 32 k-points) and 15 s (bands at 44 k-points) on 16 vCPUs (AMD EPYC).", "Our DFT code, r²SCAN single point with band energies (14 atoms, 25 k-points, bands at 15 k-points): 11 s on 4 vCPUs (AMD EPYC).", "Our DFT code, HSE06 single point with band energies (14 atoms, 50 k-points, bands at 1 k-point): 2.5 min on 16 vCPUs (AMD EPYC).", "Our DFT code, r²SCAN single point with band energies (14 atoms, 50 k-points, bands at 4 k-points): 26 s on 4 vCPUs (Intel Xeon).", "Our DFT code, r²SCAN DFPT Γ-point phonons, permittivity and Born charges with their ground state (14 atoms, 4×4×4 k-mesh, 6×6×6 k-mesh for the density and further k-points of its own for the field's response): 3.4 min on 16 vCPUs (AMD EPYC).", "pydefect, finite-size charge corrections, 8 runs: 2 to 3 s each on 4 vCPUs, summing to 18 s.", "Its runs, timed or not, include those on the perfect crystal, and the semilocal search for the defect's structures."]}}